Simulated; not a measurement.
{"fragment": "SiO", "formula": "SiO", "face": "Ir(211)", "about": "Part of a survey of atoms and small clusters of C, B, Si and P, some with N or O, which a precursor or co-reactant might leave in the thermal atomic layer deposition of Ir on itself. The slab was cut from the crystal at rev-vdW-DF2's lattice (a = 3.859 Å), and is 8.5 Å thick, with its lowest 50% of atoms held. It has (111) terraces three atoms wide, between (100) steps. In rev-vdW-DF2's tests of this slab with Cl, CO and an adatom, a finer k-mesh than the energies' moved an energy of adsorption by up to 0.008 eV (0.4%), a wider cell (where the site was the same) by 0.009 eV (0.5%), and more held layers by 0.02 eV (1.2%), where the percentages are of those energies' mean size.", "method": "Plane-wave PAW DFT. rev-vdW-DF2 made the structures and vibrations, from starts that learned potentials proposed, and r²SCAN+rVV10, optB88-vdW and RPBE are single points on those structures. optB88-vdW is close kin to rev-vdW-DF2, so their agreement shows little, and RPBE has no dispersion, so it binds large fragments too weakly. A star marks what is adsorbed. Each fragment is alone in its cell on a clean face, where a film that grows is crowded and rough. Energies are electronic, with no zero-point energy unless they say so. The slab is Ir72, with its lowest 36 atoms held, in a cell of 1.09 nm² by 22.5 Å, with a dipole correction. Its k-mesh is 2×2 shifted for structures and 3×3 shifted for energies, which are extrapolated from a Gaussian smearing of 0.2 eV. Each energy had a search for lower electronic states. rev-vdW-DF2's also tested for a magnet, and the other methods have spin only where it found one. Free molecules and solids were relaxed in rev-vdW-DF2 too, in cells and meshes of their own, and each method has one cutoff for them and the slab. Atoms count as bonded within 1.22 times the sum of their covalent radii plus 0.1 Å, and hollows of different stacking aren't told apart. Wavenumbers are with the slab held still, so by the reduced mass the stretch of a bond to one of its atoms is too low, by up to about half where that atom is much the lighter.", "search": "The learned potential PET-MAD relaxed 40 starts, which were made by docking it at random sites. It then tried 16 changes to the lowest. Another learned potential relaxed 48 more starts. DFT relaxed 2 of the proposed structures.", "known_errors": ["Against 9 binding energies of H, O and small molecules on Ru, Rh and Ir, derived from measurements, the mean absolute error was 0.33 eV (29% of the mean size) in rev-vdW-DF2, 0.49 (43%) in r²SCAN+rVV10, 0.33 (29%) in optB88-vdW and 0.29 (25%) in RPBE. In rev-vdW-DF2, all of them were too strong. RPBE's error is mostly that of NH₃ and two alkanes, which it binds too weakly or not at all. In rev-vdW-DF2, 7 differences between them of over 0.2 eV (0.61 on average) were 25% off, and 100% had the right sign. So rev-vdW-DF2 missed our pass mark (0.2 eV and 25%, with differences under 50% off and 85% right in sign). Trends between faces are barely tested. No measured case had a halogen, a precursor or a large ligand, or was on Mo or a compound.", "No measured case had B, Si, P, a bare cluster or a C–C scission, and the error in an energy of formation grows with each atom.", "A random 75 early fragments were searched again, about three times as hard and from another seed. In rev-vdW-DF2 that found a state over 0.1 eV lower (3% of a mean formation energy) in 6 of them, by at most 0.8 eV. The larger ones among them had had about 50 to 65 starts on PET-MAD, where later ones have 112."], "adsorption_energy_eV": {"reaction": "SiO(g) → SiO*", "rev-vdW-DF2": -3.97, "r²SCAN+rVV10": -4.7, "optB88-vdW": -3.78, "RPBE": -3.33, "range": "1.37 eV, 35% of their mean size (0.92 eV without RPBE)", "signs": "agree"}, "formation_energy_eV": {"reaction": "H2O(g) + SiH4(g) → SiO* + 3 H2(g)", "rev-vdW-DF2": -2.66, "r²SCAN+rVV10": -2.95, "optB88-vdW": -2.55, "RPBE": -1.98, "range": "0.97 eV, 38% of their mean size (0.40 eV without RPBE)", "signs": "agree"}, "desorption": {"about": "Whole, by detailed balance with an ideal gas, assuming that every collision sticks with no barrier, on 15 sites a nm². It may react sooner. The adsorbate's atoms vibrate harmonically on a rigid slab, with imaginary modes and those under 50 cm⁻¹ raised to that, which understates the entropy of what is loosely bound.", "°C": [200, 300, 400], "rev-vdW-DF2_zero_point_change_on_adsorbing_eV": 0.06, "free_energy_of_adsorption_at_10_Pa_eV": {"rev-vdW-DF2": [-2.71, -2.46, -2.21], "r²SCAN+rVV10": [-3.45, -3.19, -2.94], "optB88-vdW": [-2.52, -2.26, -2.01], "RPBE": [-2.07, -1.82, -1.57]}, "log10_rate_constant_per_s": {"rev-vdW-DF2": [-24.8, -17.6, -12.5], "r²SCAN+rVV10": [-32.6, -24.0, -18.0], "optB88-vdW": [-22.7, -15.8, -11.0], "RPBE": [-18.0, -12.0, -7.7], "range": [14.6, 12.0, 10.3], "range_without_RPBE": [9.9, 8.2, 7.0]}}, "in_rev-vdW-DF2": {"bonded": "O to 1 Ir; Si to 5 Ir", "bonds_to_the_slab_Å": {"O1–Ir(s)": [2.17], "Si2–Ir(s)": [2.46, 2.46, 2.47, 2.47, 2.82]}, "own_bonds_Å": {"O1–Si2": 1.63}, "bader_charge_e": 0.39, "bader_charges_e": {"O1": -1.27, "Si2": 1.67}, "work_function_eV": {"clean": 5.53, "with_it": 5.72}, "d_band_centre_of_the_bonded_atoms_when_clean_eV": -2.1, "largest_move_of_a_slab_atom_Å": 0.12, "wavenumbers_cm-1": "174 237 244 283 317 869", "poses_and_their_eV_above_it_on_the_structures_mesh": [["O to 1 Ir; Si to 5 Ir", 0.0], ["O to 2 Ir; Si to 5 Ir", 0.32]], "structure_Å": "O1 0.00 0.00 1.28; Si2 -0.93 -1.14 0.59; Ir(s) 0.68 0.84 -0.60; Ir(s) -1.80 0.01 -1.41; Ir(s) 0.37 -1.76 -1.41; Ir(s) -3.24 -1.78 0.03; Ir(s) -1.10 -3.53 0.03"}, "run_times": ["a search for a fragment's poses with the learned potential PET-MAD (74 atoms): 131 s on 16 vCPUs (AMD EPYC).", "relaxations with a learned potential, and not DFT (74 atoms): 10 s on one shared H100.", "rev-vdW-DF2 relaxation of a slab, 3 runs (72 to 74 atoms): 37 to 145 s each on 16 vCPUs (AMD EPYC).", "rev-vdW-DF2 single point on a slab, with a search for lower electronic states, 3 runs (72 to 74 atoms): 26 to 293 s each on 16 vCPUs (AMD EPYC).", "r²SCAN+rVV10 single point on a slab, with a search for lower electronic states, 2 runs (72 to 74 atoms): 165 to 212 s each on 16 vCPUs (AMD EPYC).", "optB88-vdW single point on a slab, with a search for lower electronic states, 2 runs (72 to 74 atoms): 40 to 55 s each on 16 vCPUs (AMD EPYC).", "RPBE single point on a slab, with a search for lower electronic states, 2 runs (72 to 74 atoms): 31 to 47 s each on 16 vCPUs (AMD EPYC).", "rev-vdW-DF2 force constants of an adsorbate by finite differences in the DFT code (74 atoms): 260 s on 16 vCPUs (Intel Xeon)."]}